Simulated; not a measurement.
{"formula": "Hf(HPO4)2·H2O", "space_group": "P2_1/c", "property": "point defect", "of": {"defect": "Ta on Hf's site"}, "method": {"name": "r²SCAN+rVV10 supercell at one k-point, searched from several starting structures in PBEsol, corrected for its size, and set against HSE06's band edges", "program": "VASP 6.6.1, with our DFT code for the band edges and the permittivity, and pydefect 0.10.1 for the correction"}, "notes": ["Charges from +1 to −3 were calculated, in a supercell of 128 atoms whose images lie 10.2 Å apart. There, at one mean-value k-point, away from Γ, VASP relaxed 19 defect structures with PBEsol, and then, with r²SCAN+rVV10, the best at each charge that the defect held. A relaxation stops, often at its first step in the second functional, once it is predicted to gain under 4 meV more in the first or 8 meV in the second, and that gain is counted. One that runs out of steps may have up to 50 meV left. The size correction (after Kumagai and Oba) uses a static permittivity of 5.3 to 7.5 by axis.", "Only the nearest neighbours are listed, so longer bonds may be left out.", "The remaining notes are on the crystal's structure and ground state.", "The gap in r²SCAN+rVV10 is typically 20 to 30% too narrow, by our tests."], "caution": "Some of these results are doubtful; see the notes after them.", "structure": {"cell": {"a": 8.872, "b": 5.125, "c": 16.065, "beta": 111.76}, "sites": [["Hf", "4e", 0.2412, 0.2498, 0.4892], ["H", "4e", 0.16, 0.1012, 0.2437], ["H", "4e", 0.2073, 0.6189, 0.2508], ["H", "4e", 0.3251, 0.77, 0.3305], ["H", "4e", 0.4286, 0.7416, 0.7302], ["P", "4e", -0.0057, 0.7502, 0.3845], ["P", "4e", 0.4779, 0.757, 0.6074], ["O", "4e", 0.0476, 0.0296, 0.9112], ["O", "4e", 0.0933, 0.2416, 0.7207], ["O", "4e", 0.1243, 0.1554, 0.5737], ["O", "4e", 0.138, 0.5642, 0.9068], ["O", "4e", 0.2719, 0.722, 0.7658], ["O", "4e", 0.3336, 0.5785, 0.5622], ["O", "4e", 0.3704, 0.1668, 0.908], ["O", "4e", 0.437, 0.0377, 0.5737], ["O", "4e", 0.4769, 0.2459, 0.7893]], "relaxed_in": "r²SCAN+rVV10", "starting_structure": "a calculated one from the Materials Project"}, "values": {"stable_charges": null, "transition_levels": null}, "ground_state": {"method": "r²SCAN+rVV10", "program": "our DFT code", "energy_above_hull_meV_per_atom": 0, "magnetic_order": "none"}, "notes_on_the_results": {"notes": ["The band edges are HSE06's, by our DFT code, 7.7 eV apart. Aligned by the mean electrostatic potential, HSE06's valence-band top lies 0.85 eV below r²SCAN+rVV10's, and its conduction-band bottom 0.52 eV above r²SCAN+rVV10's, whose gap is 6.31 eV with the supercell's settings. These values leave out spin–orbit coupling, which narrows the ground state's gap by 0.05 eV. Unless it is said below, a deep level stays put while those edges move, so its depth changes by that edge's shift.", "The defect's levels aren't settled, since at a charge of −1 and −2 a run didn't finish or didn't settle.", "The study goes on without counting those runs of the defect, so none of the numbers below is settled. That leaves no calculated state at a charge of −1 and −2, though one there may be stable. It may lie far lower, so any formation energy below may be far too high, and any charge beyond those that were calculated is a guess. As the Fermi level rises through the gap, the defect's charge goes from +1 to 0. (+1/0) lies 4.93 eV above the valence-band top and 2.75 eV below the conduction-band bottom. A missing state could only deepen the donor level.", "At a charge of +1, it has 6 O at 1.95 to 1.99 Å, where Hf had 6 O at 2.04 to 2.08 Å. At a charge of 0, with one unpaired electron and 90% of the atoms' spin on one Ta, it has 6 O at 1.99 to 2.08 Å, where Hf had 6 O at 2.04 to 2.08 Å.", "Formation energy, not settled: 1.13 eV with the Fermi level in mid-gap (−2.71 eV at the valence-band top and 2.21 eV at the conduction-band bottom), under the conditions of growth that favour the defect most, with chemical potentials, counted from the elements at 0 K, of −6.95 eV for Ta and −8.89 eV for Hf, in equilibrium with H₂ gas at 1000 K and 1 bar, solid (H₃PO₄)₂·H₂O from the Materials Project, solid HfTa(PO₄)₃ from the Materials Project and solid TaO(PO₄) from the Materials Project. Where the energy is below zero, the defect would form until it had moved the Fermi level.", "At a charge of 0 the defect can capture a hole from the valence-band top, which frees 4.93 eV. Its luminescence isn't settled, since its levels aren't, so these numbers are only for information. The atoms then move, by 2.8 amu^½ Å in mass-weighted distance, and give 1.20 eV to phonons, so the emission peaks at 3.72 eV. Of that relaxation, 0.40 eV is the correction for the cell's size, mostly for the ions' polarisation beyond it. The motion and its forces are only those within the cell. By the forces that set off that motion, the phonons' mean energy is 112 meV, and so the Huang–Rhys factor is 11. That makes the band 0.87 eV wide at half its height in the cold, and 0.88 eV at 300 K. The two states' parabolas cross 2.9 eV up, which is the classical barrier to capture without light. Any error in HSE06's gap passes into these energies.", "At a charge of −1, −2 and −3 at least one starting structure didn't settle, or rearranged the whole cell, and is left out. Where Ta has a partly filled d or f shell, its levels are less sure, since r²SCAN misplaces such a shell."], "on_the_method": {"known_error": "Twenty donors' levels were 0.15 eV from measured ones on average, but the seven deeper than 0.1 eV were 0.4 off and the worst 1.4; formation energies were 0.5 eV off for Schottky and Frenkel pairs, nearly all in halides, and a like calculation of neutral oxygen vacancies was 0.8 eV off."}}, "run_times": {"this_property": ["Our DFT code, r²SCAN single point, 2 runs (64 atoms): 12 s (18 k-points) and 21 s (60 k-points) on 16 vCPUs (AMD EPYC).", "Our DFT code, r²SCAN single point with band energies, 3 runs (64 atoms): from 10 s (30 k-points, bands at 4 k-points) to 25 s (18 k-points, bands at 21 k-points) on 16 vCPUs (AMD EPYC), summing to 55 s.", "Our DFT code, HSE06 single point with band energies (64 atoms, 8 k-points, bands at 1 k-point): 4.8 min on 16 vCPUs (AMD EPYC).", "Our DFT code, r²SCAN DFPT Γ-point phonons, permittivity and Born charges with their ground state (64 atoms, 18 k-points): 85 min on 16 vCPUs (AMD EPYC).", "pydefect, finite-size charge corrections, 9 runs: 2 to 3 s each on 4 vCPUs, summing to 19 s.", "Its runs, timed or not, include those on the perfect crystal, and any on an element, but not those behind its hull of competing phases."]}}